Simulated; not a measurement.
{"formula": "HfRhAu2", "space_group": "Pmmn", "property": "plasma frequency and Fermi velocity", "method": {"name": "r²SCAN", "program": "The DFT code and BoltzTraP2 26.3.1", "known_error": "In our tests on 28 metals, its plasma frequencies missed the measured ones by 13% in the median and were mostly too high, most of all in the magnets Fe and FeSn, at 1.7 and 2.6 times the measured."}, "notes": ["BoltzTraP2 interpolated the bands from 264 irreducible k-points. The sums over the Fermi surface are at 300 K, without spin–orbit coupling. The plasma frequency is Drude's, unscreened. All electrons are taken to have one mean free path λ, which isn't calculated. Correlations that make electrons heavier are left out."], "caution": "The crystal's structure or ground state is in some doubt; see the notes after the results.", "structure": {"origin_choice": 2, "cell": {"a": 4.756, "b": 5.483, "c": 5.167}, "sites": [["Hf", "2a", 0.25, 0.25, 0.1356], ["Rh", "2b", 0.25, 0.75, 0.1496], ["Au", "4e", 0.25, 0.5016, 0.6525]], "relaxed_in": "r²SCAN", "starting_structure": "a calculated one, made by putting other elements into a structure from the Materials Project or the Crystallography Open Database and relaxing it with the learned potential PET-OMat"}, "values": {"plasma_frequency_eV": 4.04, "rms_fermi_velocity_1e5_m_per_s": 4.76, "resistivity_times_mean_free_path_1e-16_ohm_m2": 15.6, "lowest_plasma_frequency_eV": 3.22, "highest_plasma_frequency_eV": 4.42, "resistivity_times_mean_free_path_along_best_axis_1e-16_ohm_m2": 13.5, "resistivity_times_mean_free_path_along_worst_axis_1e-16_ohm_m2": 21.3}, "ground_state": {"method": "r²SCAN", "program": "dft", "energy_above_hull_meV_per_atom": 10, "magnetic_order": "none"}, "notes_on_the_results": {"notes": ["The plasma frequency is 4.42 eV along a, 4.36 along b and 3.22 along c, with a root mean square of 4.04. On their own k-mesh, these sums have 0.46 states per eV and atom at the Fermi level.", "The resistivity times λ is 13.5 × 10⁻¹⁶ Ω m² along a, 14.1 along b and 21.3 along c, with a harmonic mean of 15.6.", "The remaining notes are on the crystal's structure and ground state.", "The crystal lies 10 meV per atom above another structure of this formula, one from Alexandria in space group P4/nmm."]}, "run_times": {"this_property": ["r²SCAN single point with band energies (8 atoms, 336 k-points, bands at 100 k-points): 22 s on 4 vCPUs (AMD EPYC).", "r²SCAN single point with band energies, 2 runs (8 atoms, 336 k-points): 12 s (bands at 264 k-points) and 21 s (bands at 320 k-points) on 16 vCPUs (AMD EPYC).", "BoltzTraP2, band interpolation and Boltzmann transport, 2 runs (8 atoms, 5 bands): 5 s (100 irreducible k-points) and 6 s (264 irreducible k-points) on 4 vCPUs (AMD EPYC).", "Together these used 11 vCPU-minutes."]}}